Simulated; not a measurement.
{"formula": "C4H3N5O3", "space_group": "P2_1/c", "property": "refractive index and optical absorption", "method": {"name": "r²SCAN+rVV10 by independent particles, moved to HSE06's gap, without excitons, local fields, phonons or spin–orbit coupling", "program": "dft", "known_error": "In our tests on three crystals of molecules or rare-gas atoms the refractive index was 6 to 9% too high, partly because their relaxed cells are denser than the measured ones."}, "notes": ["Local fields, which are strong in a molecule or a molecular ion, would lower the index most along its bonds, and can halve the birefringence, though they hardly changed a carbonate's.", "The onsets rest on HSE06's gap, which is too narrow in such crystals, and leave out excitons, which lower a real edge and so take back much of that error, or reverse it. In our two tests, that gap lay 0.3 and 0.4 eV above the measured edge of absorption."], "caution": "The crystal's structure or ground state is in some doubt; see the notes after the results.", "structure": {"cell": {"a": 8.542, "b": 5.676, "c": 14.363, "beta": 117.95}, "sites": [["C", "4e", 0.0533, 0.2034, 0.1915], ["C", "4e", 0.1307, 0.6283, 0.6041], ["C", "4e", 0.2877, 0.661, 0.59], ["C", "4e", 0.3949, 0.0407, 0.1353], ["H", "4e", 0.0718, 0.6079, 0.3426], ["H", "4e", 0.0325, 0.1138, 0.6651], ["H", "4e", 0.1142, 0.1966, 0.2774], ["O", "4e", -0.002, 0.7469, 0.579], ["O", "4e", 0.3634, 0.7746, 0.3214], ["O", "4e", 0.3798, 0.0664, 0.8954], ["N", "4e", 0.1668, 0.0905, 0.1555], ["N", "4e", 0.3136, 0.6613, 0.0411], ["N", "4e", 0.3273, 0.5053, 0.9978], ["N", "4e", 0.3213, 0.1863, 0.1738], ["N", "4e", 0.4387, 0.5876, 0.3595]], "relaxed_in": "r²SCAN+rVV10", "starting_structure": "a measured one from the Crystallography Open Database"}, "values": {"refractive_index_at_long_wavelengths": 1.99, "electronic_permittivity": 3.95, "refractive_index_at_589_nm": 2.24, "refractive_index_at_589_nm_by_polarisation": {"at 41° from c": 1.7, "along b": 2.14, "at 13° from a": 2.75}, "birefringence_at_long_wavelengths": 0.618, "birefringence_at_589_nm": 1.051, "abbe_number": null, "onset_of_direct_absorption_at_1_per_μm_eV": 2.53, "onset_above_band_gap_eV": 0.13, "onset_of_direct_absorption_at_10_per_μm_eV": 2.58, "direct_absorption_at_589_nm_per_μm": 0, "efficiency_of_an_ideal_solar_cell_0.5_μm_thick_by_direct_absorption_percent": 11.0}, "ground_state": {"method": "r²SCAN+rVV10", "program": "dft", "energy_above_hull_meV_per_atom": 561, "magnetic_order": "none"}, "notes_on_the_results": {"notes": ["Every transition is moved up by 0.72 eV, which makes the least direct gap 2.52 eV, as in HSE06. The band gap in HSE06 is 2.40 eV, and without phonons nothing is absorbed between the two.", "The transition across r²SCAN+rVV10's least direct gap, at Γ, is weak: its Kane energy 2|p|²/m is 0.01 eV, as a mean over polarisations. The first transition at that point whose mean Kane energy is 1 eV or more lies 1.74 eV higher. But absorption is strong just above that gap, so the transition across the least direct gap doesn't describe the edge.", "Some polarisation reaches 1 per μm at 2.53 eV, and at 2.66 eV all of them do, a spread of 0.13 eV. The first polarisation lies at 12° from a and the last at 40° from c, 90° apart.", "Up to 10 eV, the mean ε₂, smoothed by 0.1 eV, has peaks of 5.3 at 2.9 eV, 3.8 at 4.3 eV, 3.6 at 5.9 eV and 1.8 at 8.5 eV.", "The mean index rises by 0.7987 from 656 to 486 nm, for an Abbe number of 1.6, which doesn't count, since the crystal absorbs at or near those wavelengths.", "Sunlight (AM1.5G) offers 7.4 mA/cm² above the band gap of 2.40 eV, of which a film 500 nm thick on a mirror, with no reflection at its front, absorbs 5.7 by direct transitions. With only the radiative loss of a perfect absorber with that gap, a film's efficiency would be 11.0%.", "The remaining notes are on the crystal's structure and ground state.", "Its volume ends 8% smaller than in the measured structure from which it began. The calculation leaves out thermal and zero-point expansion.", "In our tests on crystals of molecules, so narrow a gap in r²SCAN+rVV10 was typically 25 to 40% narrower than HSE06's, which may itself be too narrow."]}, "run_times": {"this_property": ["HSE06 single point with band energies (60 atoms, 18 k-points, bands at 7 k-points): 45 s on 32 vCPUs (Intel Xeon).", "r²SCAN+rVV10 single point with independent-particle optics (60 atoms, 36 k-points, 18-point k-mesh for the optics, 271 bands, k·p interpolation between the k-points): 57 s on 16 vCPUs (Intel Xeon).", "r²SCAN+rVV10 single point with independent-particle optics (60 atoms, 36 k-points, 1 k-point for the optics, 78 empty bands): 31 s on 16 vCPUs (Intel Xeon).", "Together these used 47 vCPU-minutes."]}}